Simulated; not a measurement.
{"formula": "Ca2CuO2I", "space_group": "R-3m", "property": "relaxed structure and formation energy", "method": {"name": "r²SCAN", "program": "dft", "known_error": "On oxides and halides in our tests, it missed measured formation enthalpies by 0.07 eV per atom and volumes by 1% on average. Its competing phases and elements may have used any of our builds. Put on one zero, their energies agreed within 0.13 meV per atom in nine of ten, but about one magnetic run in fifty ended in another state."}, "notes": ["A learned potential took the relaxation's first steps, and DFT finished it. No distortion of lower symmetry was looked for, except any that an order of spins or orbitals brings, so the crystal may be unstable against one.", "The values with spin–orbit coupling rest on a further run, with no atom moved. All the others leave it out.", "The hull is built from a list of measured and predicted phases of these elements, in the same method. Most of those were relaxed by a learned potential and then loosely by DFT, which in a few left the potential's cell as it was.", "In our tests the cohesive energies of 22 transition metals missed by 0.4 eV per atom on average, and a compound carries its elements' errors in proportion.", "The formation energy is relative to fcc Ca, fcc Cu, O₂ molecules and solid I₂.", "Our list of phases has no other structure of this formula, so none was compared.", "r²SCAN binds monovalent Cu in oxides too weakly against divalent Cu and the metal, by about 0.1 eV for each Cu atom in our test against measurement. So it makes Cu₂O unstable against CuO and Cu, though the real one is stable. r²SCAN binds monovalent Cu in halides too weakly against divalent Cu and the metal, by 0.3 to 0.5 eV for each Cu atom in our tests against measurement. So it makes the real CuCl, CuBr and CuI unstable, and halides with less Cu too stable.", "r²SCAN puts Cu's and Ag's filled d levels too high, so such a compound's gap is typically 0.8 to 1.5 eV too narrow, and can close.", "With spin–orbit coupling a gap in r²SCAN is usually too narrow, so it needn't be nearer the real one than the gap without."], "values": {"formation_energy_eV_per_atom": -2.152, "energy_above_hull_meV_per_atom": 65, "cohesive_energy_eV_per_atom": 4.65, "band_gap_eV": 2.87, "gap_is_direct": false, "least_direct_gap_eV": 2.99, "density_g_per_cm3": 4.07, "volume_Å3_per_atom": 20.6, "magnetic_order": "none", "formation_energy_with_spin_orbit_eV_per_atom": -2.147, "band_gap_with_spin_orbit_eV": 2.57, "least_direct_gap_with_spin_orbit_eV": 2.83, "dimensions_of_bonding": 3, "is_polar": false, "nearest_neighbours_Å": {"Cu–O": 1.8, "Ca–O": 2.3, "Ca–I": 3.3}, "neighbours": {"Ca": "3 O at 2.30 Å, 3 Cu at 3.25 Å and 3 I at 3.30 Å [CaO₃I₃ octahedron, angles 71 to 114°]", "Cu": "2 O at 1.80 Å (180° apart)", "O": "1 Cu at 1.80 Å and 3 Ca at 2.30 Å", "I": "6 Ca at 3.30 Å"}, "shortest_distances_of_other_pairs_Å": {"Ca–Ca": 3.85, "Cu–Cu": 3.85}, "lowest_mixture_of_other_formulas": [{"formula": "CaO", "space_group": "Fm-3m", "share_of_atoms": 0.667, "formation_energy_eV_per_atom": -3.219, "structure_is_from": "the Materials Project"}, {"formula": "Cu4I5", "space_group": "I-4", "share_of_atoms": 0.3, "formation_energy_eV_per_atom": -0.238, "structure_is_from": "OQMD"}, {"formula": "Cu", "share_of_atoms": 0.033}], "energy_above_that_mixture_meV_per_atom": 65}, "structure": {"cell": {"a": 3.851, "c": 28.872}, "sites": [["Ca", "6c", 0, 0, 0.2512], ["Cu", "3a", 0, 0, 0], ["O", "6c", 0, 0, 0.0623], ["I", "3b", 0, 0, 0.5]], "relaxed_in": "r²SCAN", "before_relaxation": {"source": "a calculated one from the Alexandria database", "space_group": "R-3m", "cell": {"a": 3.868, "c": 29.22}, "sites": [["Ca", "6c", 0, 0, 0.2513], ["Cu", "3a", 0, 0, 0], ["O", "6c", 0, 0, 0.0625], ["I", "3b", 0, 0, 0.5]]}}, "notes_on_the_results": {"notes": ["Through its 3 O and 3 I, Ca shares edges with 9 Ca, and corners with 3 Ca (Ca–I–Ca 180°). That count leaves out Cu.", "No moments survive from a start with parallel spins.", "The band gap is indirect, from the zone-boundary point k = (0, 0, 1.5) to the zone-boundary point k = (0.5, 0, 0.5). The least direct gap lies at the zone-boundary point k = (0.5, 0, 0.5). Here k is in the reciprocal axes of the conventional cell."]}, "run_times": {"relaxation_and_ground_state": ["The learned potential PET-MAD, first guess at the structure, which DFT may not use (6 atoms): 12 s on 4 vCPUs (AMD EPYC).", "r²SCAN single point, 3 runs (6 atoms): from 6 s (64 k-points) to 9 s (100 k-points, spin-polarised) on 4 vCPUs (Intel Xeon), summing to 23 s.", "r²SCAN relaxation (6 atoms, 100 k-points, 4 steps): 7 s on 4 vCPUs (Intel Xeon).", "r²SCAN single point with band energies, 2 runs (6 atoms, 100 k-points): 6 s (bands at 16 k-points) and 11 s (bands at 62 k-points) on 4 vCPUs (Intel Xeon).", "r²SCAN+SOC single point with band energies (6 atoms, 64 k-points, bands at 8 k-points): 11 s on 4 vCPUs (Intel Xeon).", "r²SCAN+SOC single point with band energies (6 atoms, 64 k-points, with a search for the band edges over many further k-points): 9 s on 16 vCPUs (Intel Xeon).", "Together these used 7.1 vCPU-minutes."]}}